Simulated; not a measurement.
{"formula": "VFe2Rh5", "space_group": "Pbam", "property": "magnetocrystalline anisotropy and orbital moments", "method": {"name": "r²SCAN with spin–orbit coupling, in the projected form, by second variation, summed by tetrahedra, without the spins' canting", "program": "dft", "known_error": "On 20 ferromagnetic metals in our tests, given their measured structures and orders, it had the measured easy direction for 16 and the anisotropy constant within a factor of two for 10, but another order can reverse its sign. r²SCAN has no unique form for spins that can tilt. On 60 random magnets with small cells, in the DFT code but with smearing, older PAW data and coarser k-meshes, the spin–orbit part in its multicollinear form, which we trust less, differed from the projected form's by a median of 21%, and had the other sign for 6."}, "notes": ["In the calculated order, spins are opposed in all of the Fe–V pairs at 3.02 Å and in none of the Fe–Fe pairs at 3.34 Å. The real crystal's pattern can be another.", "The anisotropy field is 2K/M, the magnetic hardness is √(K/μ₀M²), and the bound on the energy product is for a coercivity as large as that field.", "The anisotropy is for 0 K, and includes the dipolar energy. We haven't tested the orbital moments against measurements.", "An element's sites are numbered as they come in the structure.", "The remaining notes are on the crystal's structure and ground state.", "r²SCAN puts the magnetic metals Cr, Fe and Co too low in energy beside many of their compounds, so one that has been made can seem unstable, most of all where that element is among its competing phases.", "r²SCAN can give a metal moments that are too large, or that the real one lacks, and can choose the wrong order."], "caution": "The crystal's structure or ground state is in some doubt; see the notes after the results.", "values": {"anisotropy_constant_MJ_per_m3": 0.54, "anisotropy_energy_meV_per_magnetic_atom": 0.12, "easy_axis": "c", "hard_axis": "b", "direction_is_clear_of_the_k_point_error": true, "anisotropy_field_T": 1.4, "magnetic_hardness_parameter": 0.85, "bound_on_the_energy_product_kJ_per_m3": 185, "spin_magnetisation_T": 0.96, "orbital_moments_μB": {"spins along c": {"V": -0.009, "Fe": 0.063, "Rh1": 0.054, "Rh2": 0.037, "Rh3": 0.034}, "spins along a": {"V": -0.008, "Fe": 0.059, "Rh1": 0.052, "Rh2": 0.049, "Rh3": 0.032}}}, "structure": {"cell": {"a": 5.258, "b": 10.204, "c": 4.055}, "sites": [["V", "2a", 0, 0, 0], ["Fe", "4h", 0.1687, 0.3613, 0.5], ["Rh", "2c", 0, 0.5, 0], ["Rh", "4g", 0.1017, 0.7681, 0], ["Rh", "4h", 0.1832, 0.1078, 0.5]], "relaxed_in": "r²SCAN", "starting_structure": "a calculated one from the Alexandria database"}, "ground_state": {"method": "r²SCAN", "program": "dft", "energy_above_hull_meV_per_atom": 90, "magnetic_order": "ferrimagnetic"}, "notes_on_the_results": {"notes": ["Spin–orbit coupling is added to the collinear state by second variation. In r²SCAN the spin moments within atomic spheres are V −0.64, Fe 3.40, Rh1 0.76, Rh2 0.69, Rh3 0.57 μB. The magnetic atoms are taken to be those of V and Fe.", "The easiest direction is c. Spins along a cost 0.122 meV per magnetic atom more, and along b, the hardest, 0.135. The barrier between the first two is K = 0.54 MJ/m³, to within about 0.03 from the k-points and how they are summed.", "In meV per magnetic atom, the energy along a less that along c is made of +0.111 from spin–orbit coupling in second variation with smearing, +0.010 from removing the smearing and +0.001 from the dipolar fields between the atoms (without a sample's shape). Half the change in each element's spin–orbit energy is V +0.004, Fe +0.005, Rh +0.098. That splits what two elements cause together equally between them, and would add up to the first part if second order were exact.", "Orbital moments are means over a site's atoms, projected on orthogonalised (Löwdin) atomic orbitals, in second variation, and positive where parallel to the atom's spin.", "The dipolar part is summed over the spin density of the run without spin–orbit coupling. It leaves out each atom's field on itself, taking an atom to be all the points that lie nearest to it.", "In its projected form, r²SCAN sees the spin density only along the direction that is being tested, so a tilt of the spins away from that direction has no exchange field. Symmetry lets the spins cant when they lie along some of these directions. The projected form leaves out the energy of that canting, which can exceed the whole anisotropy, and reverse its sign.", "The finest k-mesh has 1,728 points. The directions' energies are summed on it by tetrahedra, which have no smearing but converge more slowly with the k-mesh. The density, the spin and orbital moments and the elements' shares have a Gaussian smearing of 0.1 eV. The PAW data and the cutoff, of 561 eV, are the defaults of the DFT code.", "The remaining notes are on the crystal's structure and ground state.", "The crystal's relaxation moved far from the starting structure.", "The ground state leaves out spin–orbit coupling, which is strong on Rh, and can change or remove the moments, and with them the order and any gap."]}, "run_times": {"this_property": ["r²SCAN single point (16 atoms, 216 k-points, spin-polarised): 68 s on 8 vCPUs (Intel Xeon).", "NumPy and SciPy, dipolar sum over the spin density: 12 s on 8 vCPUs (Intel Xeon).", "r²SCAN single point with force-theorem magnetic anisotropy, continued from the converged state (16 atoms, 216 k-points, 1,728-point k-mesh for the non-self-consistent bands, spin-polarised): 14 min on 8 vCPUs (Intel Xeon).", "Together these used 2.1 vCPU-hours."]}}